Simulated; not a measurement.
{"formula": "CsPbBiCl6", "space_group": "P312", "property": "band gap", "method": {"name": "HSE06, without phonons or spin–orbit coupling, but for the values that name the coupling", "program": "dft", "known_error": "In our tests on ten halides of Tl or Pb, HSE06 without spin–orbit coupling missed the measured gap by 0.3 eV on average, either way."}, "notes": ["The change that spin–orbit coupling makes to the gap is from HSE06 made self-consistent with it.", "In our tests on five halides of Tl or Pb, HSE06's gap with the coupling was 0.4 to 1.0 eV narrower than the measured one.", "Coordinates of k are in the reciprocal axes of the conventional cell."], "values": {"band_gap_eV": 4.47, "gap_type": "direct", "valence_top_at": "A", "conduction_bottom_at": "A", "least_direct_gap_eV": 4.47, "band_gap_with_spin_orbit_eV": 3.57, "least_direct_gap_with_spin_orbit_eV": 3.57}, "structure": {"cell": {"a": 7.367, "c": 7.149}, "sites": [["Cs", "1a", 0, 0, 0], ["Pb", "1d", "1/3", "2/3", 0.5], ["Bi", "1f", "2/3", "1/3", 0.5], ["Cl", "6l", 0.3898, 0.0172, 0.7251]], "relaxed_in": "r²SCAN+rVV10", "starting_structure": "a calculated one from the Alexandria database"}, "ground_state": {"method": "r²SCAN+rVV10", "program": "dft", "energy_above_hull_meV_per_atom": 67, "band_gap_eV": 3.92, "band_gap_with_spin_orbit_eV": 3.03, "magnetic_order": "none"}, "notes_on_the_results": {"notes": ["The valence bands are as high at a point near k = (0.22, 0.06, 0.47), to within 0.01 eV."]}, "run_times": {"this_property": ["HSE06 single point with band energies, 2 runs (9 atoms): 13 s (12 k-points, bands at 4 k-points) and 21 s (3×3×3 k-mesh, bands at 5 k-points) on 16 vCPUs.", "HSE06+SOC single point with band energies (9 atoms, 12 k-points, bands at 4 k-points): 86 s on 16 vCPUs (AMD EPYC).", "Together these used 32 vCPU-minutes."]}}